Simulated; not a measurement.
{"compound": "C14H36N8Si", "formula": "C14H36N8Si", "g_per_mol": 344.6, "smiles": "CN(C)C(=N[Si](N=C(N(C)C)N(C)C)(N(C)C)N(C)C)N(C)C", "crystal": "This packing is hypothetical. The start is the measured structure of C14H36GeN8 (at 100 K, Chen et al., 2010, doi:10.1021/om900801w; COD 4063494), with its Ge replaced by Si. A real crystal of the compound, if there is one, may pack or join in another way, which would probably make it less volatile. As it's used here, it's in P2_1/c and is made of molecules, with 4 C14H36N8Si in a primitive cell.", "method": "Plane-wave PAW DFT in VASP 6.6.1, at 520 eV, without spin–orbit coupling. rev-vdW-DF2 relaxed the crystal, with its cell and in its starting symmetry unless a mode at Γ proved clearly unstable, and the free molecule. r²SCAN-D4, r²SCAN+rVV10 and, in all but the dearest crystals, PBE0-D4 are single points on those structures. The compound is taken to stay this crystal and to evaporate whole: melting, other crystal forms, the loss of a ligand and decomposition weren't calculated, so a value doesn't show that it can be sublimed. Each molecule is in a cube that keeps it over 9 Å from its images, with a dipole correction. The crystal's k-mesh is 2×1×1 for its energies, in a primitive cell of 8.6×14.8×15.7 Å, and repeats over at least 10.5 Å for its relaxation. PBE0's exact exchange is cut off at 7 Å in both phases. No larger or smaller molecule was tried in the vapour. Its vibrations weren't calculated, so it has no vapour pressure, and the crystal's stability is untested.", "known_errors": ["In a check against measurements, rev-vdW-DF2 met our marks for enthalpies and temperatures, but missed our mark for changes between like compounds. They're mostly halides, carbonyls, cyclopentadienyls and β-diketonates, with no amide or alkoxide. Some vibrations, single points and gases' shapes were redone after its first scores.", "On 69 measured crystals the enthalpy's mean error was 13% in rev-vdW-DF2, 13% in r²SCAN-D4, 19% in r²SCAN+rVV10 and 11% in PBE0-D4, with biases of +8%, +3%, +17% and +3%. Part of that is the measurements', as two of one compound differ by 13% on average, in the 39 that have several. In rev-vdW-DF2 the change between 92 like pairs was off by 14 kJ/mol (81% of its mean size), with the right sign in 40 of the 53 changes of 10 kJ/mol or more.", "On 29, the kelvins at which a measured pressure is reached were off by 8%, 12%, 8% and 12%, in that order of methods, and the pressures by a mean 1.0, 1.6, 1.0 and 1.7 powers of ten. For the 16 metal-organics, hypothetical packings included, log10 of the calculated pressure over the measured one averaged +1.2, +1.9, +0.1 and +2.4, and 9 M(acac)3's entropies of sublimation were 12 to 20% too high, which r²SCAN+rVV10's high enthalpies offset.", "Hypothetical packings were off by 24% in 25 enthalpies and 15% in 6 temperatures, in rev-vdW-DF2. The worst temperature, ZrBr4's, was off by -44%.", "A second DFT program, our DFT code, repeated 44 early crystals' static energies on the same structures. It differed by a mean 1.5% in r²SCAN+rVV10, but was always lower in rev-vdW-DF2: by 4 to 7% for compounds with carbon, and by up to 18% for halides.", "In small crystals, 680 eV (six tested) or finer grids (five) moved the static energies by 0.6% at most. Another 3 Å on the least vacuum and the mesh's least repeat (eleven) moved them by up to 0.3%, or 2% in SbI3. A larger cell for the vibrations moved six crystals' entropies by up to 1.6%, and their lowest optical modes by up to 7%, but in 39 whose first cell had forces of over 0.04 eV/Å it moved the entropy by up to 6%, and in 17 of those a low mode by 10 to 58%. ", "For a random 30 early molecules of over 35 atoms, a longer search of the gas's shapes, from another seed, gained at most 0.6 kJ/mol (0.3% of the static energy). "], "spin": {"net_unpaired_electrons": "0", "about": "No other spin of the crystal's own molecule was calculated."}, "sublimation": [{"change": "C14H36N8Si, crystal → C14H36N8Si, gas", "static_energy_kJ_per_mol": {"rev-vdW-DF2": 134.3, "r²SCAN-D4": 120.1, "r²SCAN+rVV10": 140.0, "PBE0-D4": 108.2, "range": "31.8 kJ/mol, 25% of their mean size"}, "enthalpy_at_298_K_kJ_per_mol_guessed_as_2RT_less": {"rev-vdW-DF2": 129.3, "r²SCAN-D4": 115.1, "r²SCAN+rVV10": 135.1, "PBE0-D4": 103.2, "range": "31.9 kJ/mol, 26% of their mean size"}}], "parts_of_the_first_static_energy_kJ_per_mol": {"parting_the_rigid_molecules_in_rev-vdW-DF2": 144.0, "their_relaxing_in_the_gas_in_rev-vdW-DF2": -9.7, "the_D4_term_of_r²SCAN-D4": 79.7, "the_D4_term_of_PBE0-D4": 124.9}, "in_rev-vdW-DF2": {"mean_bonds_Å": {"relaxed_crystal": {"Si–N": 1.731}, "gas": {"Si–N": 1.728}}, "crystal": {"density_g_per_cm3": 1.17, "short_contacts_between_molecules_Å": {"N···H": 2.53, "H···H": 2.07, "C···H": 2.65}, "space_group": "P2_1/c", "hall_symbol": "-P 2ybc", "cell_Å_and_degrees": [8.601, 15.659, 15.652, 90.0, 111.879, 90.0], "fractional_sites": "Si 0.1317 0.6645 0.8229; N 0.2391 0.7597 0.8442; N 0.0907 0.6204 0.9122; N 0.3875 0.8844 0.9111; N 0.1343 0.8577 0.9270; N 0.3262 0.6392 0.0537; N 0.0588 0.6139 0.0533; N 0.9339 0.6686 0.7345; N 0.2473 0.6006 0.7766; C 0.2498 0.8285 0.8912; C 0.1563 0.6255 0.0010; C 0.3524 0.9733 0.8814; C 0.5356 0.8515 0.8988; C 0.1783 0.9116 0.0082; C 0.9634 0.8266 0.8912; C 0.4490 0.6198 0.0136; C 0.3791 0.7053 0.1240; C 0.1247 0.5786 0.1465; C 0.8783 0.6066 0.0055; C 0.7755 0.6613 0.7464; C 0.9153 0.7086 0.6478; C 0.4208 0.6132 0.7886; C 0.1884 0.5157 0.7437; H 0.3677 0.9830 0.8149; H 0.2232 0.9905 0.8718; H 0.4382 0.0177 0.9319; H 0.5657 0.7873 0.9285; H 0.6415 0.8944 0.9349; H 0.5201 0.8483 0.8252; H 0.3149 0.9159 0.0420; H 0.1276 0.8836 0.0573; H 0.1268 0.9770 0.9912; H 0.9308 0.8052 0.8198; H 0.9443 0.7727 0.9319; H 0.8787 0.8790 0.8922; H 0.4043 0.5668 0.9645; H 0.5668 0.6005 0.0694; H 0.4761 0.6750 0.9770; H 0.4116 0.7649 0.0959; H 0.4919 0.6846 0.1823; H 0.2807 0.7199 0.1506; H 0.0555 0.5196 0.1482; H 0.1143 0.6247 0.1976; H 0.2575 0.5622 0.1650; H 0.8312 0.6570 0.9533; H 0.8191 0.6135 0.0565; H 0.8413 0.5442 0.9710; H 0.7218 0.7243 0.7543; H 0.7903 0.6224 0.8073; H 0.6810 0.6311 0.6850; H 0.8320 0.6706 0.5885; H 0.0377 0.7153 0.6411; H 0.8587 0.7734 0.6412; H 0.5076 0.5689 0.8405; H 0.4587 0.6793 0.8102; H 0.4386 0.6013 0.7229; H 0.2109 0.5014 0.6798; H 0.0530 0.5102 0.7283; H 0.2533 0.4646 0.7941"}, "gas": {"C14H36N8Si": {"search": "The learned potential OrbMol-v2 relaxed 40 shaken starts, with any groups turned, and no other isomer tried. DFT relaxed the shape that it has in the crystal's start, and the potential's lowest. They ended within 0.3 kJ/mol.", "dipole_D": 4.61, "structure_Å": "Si 1.263 -0.414 -0.191; N 0.217 -1.091 0.994; N 0.533 0.846 -1.108; N -1.740 -1.514 2.203; N -0.874 0.648 2.234; N -1.647 0.177 -1.853; N -1.053 2.428 -1.780; N 2.726 0.308 0.405; N 1.812 -1.793 -1.092; C -0.726 -0.657 1.751; C -0.648 1.107 -1.543; C -2.193 -1.455 3.589; C -1.764 -2.858 1.655; C -2.155 1.335 2.190; C 0.282 1.521 2.281; C -1.275 -1.196 -2.130; C -3.019 0.358 -1.407; C -1.806 2.764 -2.984; C -0.145 3.484 -1.366; C 3.633 -0.491 1.204; C 3.105 1.700 0.332; C 2.759 -1.601 -2.172; C 1.317 -3.147 -1.001; H -1.687 -2.233 4.195; H -1.962 -0.478 4.025; H -3.280 -1.628 3.652; H -1.593 -2.828 0.573; H -2.750 -3.305 1.856; H -0.983 -3.503 2.105; H -2.961 0.616 2.005; H -2.162 2.087 1.375; H -2.359 1.864 3.139; H 1.186 0.929 2.467; H 0.430 2.082 1.340; H 0.146 2.245 3.101; H -0.285 -1.224 -2.603; H -2.019 -1.632 -2.818; H -1.234 -1.819 -1.218; H -3.174 1.392 -1.077; H -3.242 -0.318 -0.557; H -3.736 0.131 -2.217; H -1.129 3.154 -3.769; H -2.560 3.540 -2.768; H -2.311 1.877 -3.378; H 0.258 3.265 -0.371; H -0.700 4.434 -1.334; H 0.709 3.593 -2.063; H 4.673 -0.420 0.823; H 3.335 -1.550 1.179; H 3.655 -0.166 2.268; H 3.086 2.200 1.327; H 2.426 2.234 -0.345; H 4.140 1.805 -0.055; H 3.620 -2.295 -2.078; H 3.149 -0.572 -2.161; H 2.302 -1.784 -3.169; H 0.746 -3.454 -1.907; H 0.666 -3.246 -0.123; H 2.156 -3.866 -0.897"}}}, "run_times": ["r²SCAN single point on a molecule, to choose its spin, in VASP (59 atoms): 89 s on 16 vCPUs (Intel Xeon).", "rev-vdW-DF2 relaxation of a crystal and its cell in VASP (236 atoms): 1,621 s on 32 vCPUs (AMD EPYC).", "single points on a crystal, up to r²SCAN+rVV10, in VASP (236 atoms): 580 s on 32 vCPUs (AMD EPYC).", "single points on a crystal, up to PBE0, in VASP (236 atoms): 1,911 s on 32 vCPUs (AMD EPYC).", "rev-vdW-DF2 single point on a molecule in its crystal's shape, in VASP (59 atoms): 143 s on 16 vCPUs (AMD EPYC).", "a search of a molecule's shapes, with the learned potential OrbMol-v2 (59 atoms): 208 s on 8 vCPUs (Intel Xeon).", "rev-vdW-DF2 relaxation of a molecule in VASP, 2 runs (59 atoms): 906 to 3,275 s each on 16 vCPUs (AMD EPYC, Intel Xeon).", "single points on a molecule, up to r²SCAN+rVV10, in VASP (59 atoms): 588 s on 16 vCPUs (AMD EPYC).", "single points on a molecule, up to PBE0, in VASP (59 atoms): 387 s on 16 vCPUs (AMD EPYC)."]}